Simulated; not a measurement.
{"formula": "Zr2Ti3S2", "space_group": "C2/m", "property": "Bader charges", "method": {"name": "r²SCAN, with Bader's analysis of the density", "program": "our DFT code", "known_error": "In our tests on over 100 crystals, our DFT code's and VASP's mean charges of an element differed by 0.01 e in the median, and by about 0.3 e at most, in perchlorates, where our DFT code's match a calculation with all the electrons."}, "notes": ["A Bader charge is not an oxidation state: in a salt it's usually smaller, and in an alloy it also counts how the atoms share the space.", "Our own script averages the atoms' charges, and gives any maximum of the density on a bond between two like atoms of a non-metal or metalloid to those atoms.", "Electrons between the atoms, as in an electride, count as an atom's unless the density has a maximum there."], "structure": {"cell": {"a": 9.779, "b": 3.515, "c": 7.286, "beta": 113.43}, "sites": [["Zr", "4i", 0.3646, 0, 0.2044], ["Ti", "2a", 0, 0, 0], ["Ti", "4i", 0.1278, 0, 0.4433], ["S", "4i", 0.3426, 0, 0.777]], "relaxed_in": "r²SCAN", "starting_structure": "a calculated one from the Alexandria database"}, "values": {"mean_charges_e": {"Zr": 0.9, "Ti": 0.6, "S": -1.8}, "mean_basin_volumes_Å3": {"Zr": 17.4, "Ti": 13.7, "S": 19.4}}, "ground_state": {"method": "r²SCAN", "program": "our DFT code", "energy_above_hull_meV_per_atom": 67, "magnetic_order": "none"}, "run_times": {"this_property": ["Our DFT code, r²SCAN single point with Bader charges (7 atoms, 810 k-points): 15 s on 16 vCPUs (Intel Xeon)."]}}